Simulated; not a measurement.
{"formula": "Nb3Mo7", "space_group": "C2/m", "property": "orbital make-up of the electronic states", "method": {"name": "r²SCAN, with Löwdin's projections of the states", "program": "our DFT code", "known_error": "In our tests on 61 crystals, our DFT code and VASP agreed within 0.05 eV on a centre and 1 point on a share nine times in ten, but another choice of orbitals often changes a share by 10 to 60% of itself, and typically moves a centre by 0.1 eV, or by 0.3 for an early metal's d and 0.7 for a metal's p."}, "notes": ["Our DFT code projects the states on free atoms' orbitals, made orthogonal by Löwdin's method, and our own script averages over energy, so counts and shares are approximate.", "A shell's centre is the mean energy of the middle 80% of its filled states, over all its element's atoms, and its marks are the means around their 10% and 90% points. Its count includes its share of the bonds, so a formally empty shell has one too.", "Energies are from the Fermi level, and states are counted down to −17 eV. A shell may have gaps between its marks, so its centre is a mean and needn't be a level. Weight in a distant band can pull a mark far out, and the centre too.", "Densities of states are of both spins, and are converged to about 5%, except beside narrow peaks and in dips. Those at the Fermi level are averaged over about 0.1 eV, so beside a steep edge they take in its tail.", "The rest of the states lies in shells that aren't named, such as most elements' outer s, or in no orbital, as between the atoms. Most metals' empty p shells aren't projected on, so their neighbours' counts and shares take in part of that weight."], "values": {"filled_shells": {"Nb 4d": {"electrons_per_atom": 4.2, "centre_eV": -2.4, "lower_mark_eV": -4.2, "upper_mark_eV": -0.8}, "Mo 4d": {"electrons_per_atom": 5.2, "centre_eV": -2.46, "lower_mark_eV": -4.2, "upper_mark_eV": -0.8}}, "states_at_the_fermi_level_per_eV_per_atom": 0.47, "mean_states_per_eV_per_atom_in_ranges_from_the_fermi_level": {"−1.5 to 0 eV": 1.05, "−0.3 to 0 eV": 0.48, "0 to 0.3 eV": 0.49, "0 to 1.5 eV": 0.68}, "shares_at_the_fermi_level_percent": {"Mo 4d": 61, "Nb 4d": 20, "the rest": 19}, "states_at_the_fermi_level_per_eV_per_atom_of_its_element": {"Nb 4d": 0.32, "Mo 4d": 0.42}}, "structure": {"cell": {"a": 13.534, "b": 4.513, "c": 5.53, "beta": 105.75}, "sites": [["Nb", "2a", 0, 0, 0], ["Nb", "4i", 0.1993, 0, 0.7999], ["Mo", "2c", 0, 0, 0.5], ["Mo", "4i", 0.1997, 0, 0.3027], ["Mo", "4i", 0.3998, 0, 0.6004], ["Mo", "4i", 0.4014, 0, 0.1025]], "relaxed_in": "r²SCAN", "starting_structure": "a calculated one from the Alexandria database"}, "ground_state": {"method": "r²SCAN", "program": "our DFT code", "energy_above_hull_meV_per_atom": 6, "magnetic_order": "none"}, "notes_on_the_results": {"notes": ["Within 1.5 eV of the Fermi level the density of states, per eV and atom and averaged over about 0.1 eV, is highest (1.81) at −1.20 eV. It stays above half of that from −2.93 to −0.73 eV, which reaches beyond those 1.5 eV. Within 1.5 eV of the Fermi level it is lowest (0.42) at +0.65 eV."]}, "run_times": {"this_property": ["Our DFT code, r²SCAN single point with density of states (10 atoms, 448 k-points, 3,328-point k-mesh for the density of states): 53 s on 16 vCPUs (AMD EPYC)."]}}